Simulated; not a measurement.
{"formula": "Sr7Sn(BO3)6", "space_group": "R-3", "property": "shifts of the vibrations at Γ with pressure", "method": {"name": "harmonic modes at Γ, from force constants by perturbation theory in r²SCAN, in cells with 2% less and more volume, with the shape and atoms relaxed", "program": "The DFT code, with our own scripts for the modes and their slopes", "known_error": "In our tests on 14 insulators without moments, half of 62 measured slopes, all under 10 cm⁻¹ per GPa, were met within 0.4, and nine in ten within 1.1."}, "notes": ["A Grüneisen parameter is −d ln ν/d ln V, and a slope is that times the frequency over the bulk modulus, both at zero pressure and 0 K.", "In our tests, two codes' Grüneisen parameters differed by up to 0.15 for lines above 170 cm⁻¹, and mostly by up to 0.4 for those from 90 to 150, and none under 90 was compared. For a line near 90 cm⁻¹ that pressure softens fast, they were −5.9 and −4.4.", "Polar modes are taken at their transverse frequencies.", "The values leave out spin–orbit coupling.", "The remaining notes are on the crystal's structure and ground state.", "The gap in r²SCAN is typically 20 to 30% too narrow, by our tests."], "structure": {"cell": {"a": 12.474, "c": 9.245}, "sites": [["Sr", "3a", 0, 0, 0], ["Sr", "18f", 0.0349, 0.4643, 0.3068], ["Sn", "3b", 0, 0, 0.5], ["B", "18f", 0.0561, 0.1953, 0.2453], ["O", "18f", 0.0047, 0.2609, 0.191], ["O", "18f", 0.0294, 0.1559, 0.3903], ["O", "18f", 0.0363, 0.8644, 0.1684]], "relaxed_in": "r²SCAN", "starting_structure": "a calculated one from the Materials Cloud three-dimensional crystals database, as copied in the data set Massive Atomic Diversity"}, "values": {"highest_mode_slope_cm-1_per_GPa": 2.6, "highest_mode_gruneisen_parameter": 0.13, "least_gruneisen_parameter_of_modes_from_50_cm-1": null, "modes": [{"frequency_cm-1": 73, "symmetry": "Eu", "allowed_in": "infrared", "gruneisen_parameter": 1.0, "slope_cm-1_per_GPa": 1.1, "kinetic_energy_and_motion": "Sr 79%, O 16%"}, {"frequency_cm-1": 78, "symmetry": "Au", "allowed_in": "infrared", "gruneisen_parameter": 6.3, "slope_cm-1_per_GPa": 7.4, "kinetic_energy_and_motion": "Sr 73%, O 24%"}, {"frequency_cm-1": 81, "symmetry": "Ag", "allowed_in": "Raman", "gruneisen_parameter": 7.3, "slope_cm-1_per_GPa": 8.8, "kinetic_energy_and_motion": "Sr 68%, O 30%"}, {"frequency_cm-1": 89, "symmetry": "Eg", "allowed_in": "Raman", "gruneisen_parameter": 1.5, "slope_cm-1_per_GPa": 2.0, "kinetic_energy_and_motion": "Sr 92%"}, {"frequency_cm-1": 94, "symmetry": "Ag", "allowed_in": "Raman", "gruneisen_parameter": -1.0, "slope_cm-1_per_GPa": -1.4, "kinetic_energy_and_motion": "Sr 84%, O 15%"}, {"frequency_cm-1": 99, "symmetry": "Au", "allowed_in": "infrared", "gruneisen_parameter": null, "slope_cm-1_per_GPa": null, "kinetic_energy_and_motion": "Sr 59%, O 32%"}, {"frequency_cm-1": 112, "symmetry": "Eu", "allowed_in": "infrared", "gruneisen_parameter": 0.7, "slope_cm-1_per_GPa": 1.1, "kinetic_energy_and_motion": "Sr 87%"}, {"frequency_cm-1": 128, "symmetry": "Ag", "allowed_in": "Raman", "gruneisen_parameter": 1.8, "slope_cm-1_per_GPa": 3.5, "kinetic_energy_and_motion": "O 50%, Sr 41%"}, {"frequency_cm-1": 132, "symmetry": "Eg", "allowed_in": "Raman", "gruneisen_parameter": 1.7, "slope_cm-1_per_GPa": 3.3, "kinetic_energy_and_motion": "Sr 92%"}, {"frequency_cm-1": 132, "symmetry": "Eu", "allowed_in": "infrared", "gruneisen_parameter": 1.3, "slope_cm-1_per_GPa": 2.6, "kinetic_energy_and_motion": "Sr 55%, O 26%, Sn 16%"}, {"frequency_cm-1": 136, "symmetry": "Au", "allowed_in": "infrared", "gruneisen_parameter": 0.4, "slope_cm-1_per_GPa": 0.9, "kinetic_energy_and_motion": "Sr 57%, Sn 27%"}, {"frequency_cm-1": 144, "symmetry": "Ag", "allowed_in": "Raman", "gruneisen_parameter": 1.1, "slope_cm-1_per_GPa": 2.4, "kinetic_energy_and_motion": "Sr 71%, O 26%"}, {"frequency_cm-1": 151, "symmetry": "Au", "allowed_in": "infrared", "gruneisen_parameter": 2.1, "slope_cm-1_per_GPa": 4.8, "kinetic_energy_and_motion": "Sr 67%, O 27%"}, {"frequency_cm-1": 161, "symmetry": "Eu", "allowed_in": "infrared", "gruneisen_parameter": 2.0, "slope_cm-1_per_GPa": 4.8, "kinetic_energy_and_motion": "O 52%, Sr 23%, Sn 20%"}, {"frequency_cm-1": 165, "symmetry": "Eg", "allowed_in": "Raman", "gruneisen_parameter": 1.0, "slope_cm-1_per_GPa": 2.5, "kinetic_energy_and_motion": "Sr 61%, O 35%"}, {"frequency_cm-1": 172, "symmetry": "Eg", "allowed_in": "Raman", "gruneisen_parameter": 1.37, "slope_cm-1_per_GPa": 3.5, "kinetic_energy_and_motion": "O 58%, Sr 32%; shifts BO₃ groups"}, {"frequency_cm-1": 183, "symmetry": "Eu", "allowed_in": "infrared", "gruneisen_parameter": 1.55, "slope_cm-1_per_GPa": 4.2, "kinetic_energy_and_motion": "O 53%, Sr 39%"}, {"frequency_cm-1": 204, "symmetry": "Au", "allowed_in": "infrared", "gruneisen_parameter": 0.48, "slope_cm-1_per_GPa": 1.5, "kinetic_energy_and_motion": "Sr 43%, O 31%, Sn 24%"}, {"frequency_cm-1": 208, "symmetry": "Ag", "allowed_in": "Raman", "gruneisen_parameter": 1.34, "slope_cm-1_per_GPa": 4.2, "kinetic_energy_and_motion": "O 80%, Sr 17%; turns BO₃ groups"}, {"frequency_cm-1": 209, "symmetry": "Eu", "allowed_in": "infrared", "gruneisen_parameter": 1.39, "slope_cm-1_per_GPa": 4.4, "kinetic_energy_and_motion": "O 64%, Sr 27%"}, {"frequency_cm-1": 211, "symmetry": "Eg", "allowed_in": "Raman", "gruneisen_parameter": 0.83, "slope_cm-1_per_GPa": 2.6, "kinetic_energy_and_motion": "O 83%; turns BO₃ groups"}, {"frequency_cm-1": 219, "symmetry": "Au", "allowed_in": "infrared", "gruneisen_parameter": 0.97, "slope_cm-1_per_GPa": 3.2, "kinetic_energy_and_motion": "O 77%; shifts BO₃ groups"}, {"frequency_cm-1": 223, "symmetry": "Ag", "allowed_in": "Raman", "gruneisen_parameter": 1.26, "slope_cm-1_per_GPa": 4.2, "kinetic_energy_and_motion": "O 83%"}, {"frequency_cm-1": 235, "symmetry": "Eu", "allowed_in": "infrared", "gruneisen_parameter": 1.04, "slope_cm-1_per_GPa": 3.7, "kinetic_energy_and_motion": "O 75%, Sr 16%; turns BO₃ groups"}, {"frequency_cm-1": 238, "symmetry": "Eg", "allowed_in": "Raman", "gruneisen_parameter": 1.7, "slope_cm-1_per_GPa": 6.1, "kinetic_energy_and_motion": "O 87%; turns BO₃ groups"}, {"frequency_cm-1": 252, "symmetry": "Au", "allowed_in": "infrared", "gruneisen_parameter": 1.72, "slope_cm-1_per_GPa": 6.5, "kinetic_energy_and_motion": "O 68%, Sr 16%"}, {"frequency_cm-1": 265, "symmetry": "Ag", "allowed_in": "Raman", "gruneisen_parameter": 1.69, "slope_cm-1_per_GPa": 6.7, "kinetic_energy_and_motion": "O 79%; shifts BO₃ groups"}, {"frequency_cm-1": 270, "symmetry": "Au", "allowed_in": "infrared", "gruneisen_parameter": 1.43, "slope_cm-1_per_GPa": 5.8, "kinetic_energy_and_motion": "O 84%; turns BO₃ groups"}, {"frequency_cm-1": 275, "symmetry": "Eg", "allowed_in": "Raman", "gruneisen_parameter": 1.52, "slope_cm-1_per_GPa": 6.3, "kinetic_energy_and_motion": "O 90%"}, {"frequency_cm-1": 278, "symmetry": "Eu", "allowed_in": "infrared", "gruneisen_parameter": 2.55, "slope_cm-1_per_GPa": 10.6, "kinetic_energy_and_motion": "O 78%"}, {"frequency_cm-1": 289, "symmetry": "Eg", "allowed_in": "Raman", "gruneisen_parameter": 1.51, "slope_cm-1_per_GPa": 6.5, "kinetic_energy_and_motion": "O 84%; shifts BO₃ groups"}, {"frequency_cm-1": 307, "symmetry": "Au", "allowed_in": "infrared", "gruneisen_parameter": 1.95, "slope_cm-1_per_GPa": 9.0, "kinetic_energy_and_motion": "O 82%"}, {"frequency_cm-1": 312, "symmetry": "Eu", "allowed_in": "infrared", "gruneisen_parameter": 0.93, "slope_cm-1_per_GPa": 4.3, "kinetic_energy_and_motion": "O 81%"}, {"frequency_cm-1": 313, "symmetry": "Eg", "allowed_in": "Raman", "gruneisen_parameter": 1.08, "slope_cm-1_per_GPa": 5.1, "kinetic_energy_and_motion": "O 91%; turns BO₃ groups"}, {"frequency_cm-1": 342, "symmetry": "Ag", "allowed_in": "Raman", "gruneisen_parameter": 1.74, "slope_cm-1_per_GPa": 8.9, "kinetic_energy_and_motion": "O 90%; turns BO₃ groups"}, {"frequency_cm-1": 351, "symmetry": "Ag", "allowed_in": "Raman", "gruneisen_parameter": 0.78, "slope_cm-1_per_GPa": 4.1, "kinetic_energy_and_motion": "O 87%"}, {"frequency_cm-1": 362, "symmetry": "Au", "allowed_in": "infrared", "gruneisen_parameter": 0.94, "slope_cm-1_per_GPa": 5.1, "kinetic_energy_and_motion": "O 84%"}, {"frequency_cm-1": 362, "symmetry": "Eu", "allowed_in": "infrared", "gruneisen_parameter": 0.85, "slope_cm-1_per_GPa": 4.6, "kinetic_energy_and_motion": "O 68%, Sn 26%"}, {"frequency_cm-1": 583, "symmetry": "Ag", "allowed_in": "Raman", "gruneisen_parameter": 0.29, "slope_cm-1_per_GPa": 2.5, "kinetic_energy_and_motion": "O 93%; bends BO₃ groups"}, {"frequency_cm-1": 585, "symmetry": "Eu", "allowed_in": "infrared", "gruneisen_parameter": 0.28, "slope_cm-1_per_GPa": 2.4, "kinetic_energy_and_motion": "O 92%; bends BO₃ groups"}, {"frequency_cm-1": 585, "symmetry": "Eg", "allowed_in": "Raman", "gruneisen_parameter": 0.26, "slope_cm-1_per_GPa": 2.3, "kinetic_energy_and_motion": "O 92%; bends BO₃ groups"}, {"frequency_cm-1": 589, "symmetry": "Au", "allowed_in": "infrared", "gruneisen_parameter": 0.25, "slope_cm-1_per_GPa": 2.2, "kinetic_energy_and_motion": "O 92%; bends BO₃ groups"}, {"frequency_cm-1": 619, "symmetry": "Au", "allowed_in": "infrared", "gruneisen_parameter": 0.32, "slope_cm-1_per_GPa": 2.9, "kinetic_energy_and_motion": "O 88%; bends BO₃ groups"}, {"frequency_cm-1": 620, "symmetry": "Eg", "allowed_in": "Raman", "gruneisen_parameter": 0.3, "slope_cm-1_per_GPa": 2.8, "kinetic_energy_and_motion": "O 89%; bends BO₃ groups"}, {"frequency_cm-1": 625, "symmetry": "Ag", "allowed_in": "Raman", "gruneisen_parameter": 0.36, "slope_cm-1_per_GPa": 3.4, "kinetic_energy_and_motion": "O 84%, B 16%; bends BO₃ groups"}, {"frequency_cm-1": 636, "symmetry": "Eu", "allowed_in": "infrared", "gruneisen_parameter": 0.32, "slope_cm-1_per_GPa": 3.0, "kinetic_energy_and_motion": "O 87%; bends BO₃ groups"}, {"frequency_cm-1": 737, "symmetry": "Eu", "allowed_in": "infrared", "gruneisen_parameter": -0.11, "slope_cm-1_per_GPa": -1.2, "kinetic_energy_and_motion": "B 80%, O 20%; bends BO₃ groups"}, {"frequency_cm-1": 743, "symmetry": "Au", "allowed_in": "infrared", "gruneisen_parameter": -0.07, "slope_cm-1_per_GPa": -0.8, "kinetic_energy_and_motion": "B 78%, O 22%; bends BO₃ groups"}, {"frequency_cm-1": 754, "symmetry": "Eg", "allowed_in": "Raman", "gruneisen_parameter": -0.03, "slope_cm-1_per_GPa": -0.3, "kinetic_energy_and_motion": "B 78%, O 22%; bends BO₃ groups"}, {"frequency_cm-1": 758, "symmetry": "Ag", "allowed_in": "Raman", "gruneisen_parameter": -0.01, "slope_cm-1_per_GPa": -0.2, "kinetic_energy_and_motion": "B 75%, O 25%; bends BO₃ groups"}, {"frequency_cm-1": 926, "symmetry": "Au", "allowed_in": "infrared", "gruneisen_parameter": 0.23, "slope_cm-1_per_GPa": 3.2, "kinetic_energy_and_motion": "O 98%; stretches B–O symmetrically"}, {"frequency_cm-1": 930, "symmetry": "Eg", "allowed_in": "Raman", "gruneisen_parameter": 0.25, "slope_cm-1_per_GPa": 3.5, "kinetic_energy_and_motion": "O 98%; stretches B–O symmetrically"}, {"frequency_cm-1": 941, "symmetry": "Eu", "allowed_in": "infrared", "gruneisen_parameter": 0.23, "slope_cm-1_per_GPa": 3.3, "kinetic_energy_and_motion": "O 99%; stretches B–O symmetrically"}, {"frequency_cm-1": 950, "symmetry": "Ag", "allowed_in": "Raman", "gruneisen_parameter": 0.2, "slope_cm-1_per_GPa": 2.9, "kinetic_energy_and_motion": "O 100%; stretches B–O symmetrically"}, {"frequency_cm-1": 1166, "symmetry": "Eg", "allowed_in": "Raman", "gruneisen_parameter": 0.47, "slope_cm-1_per_GPa": 8.2, "kinetic_energy_and_motion": "B 72%, O 28%; stretches B–O antisymmetrically"}, {"frequency_cm-1": 1175, "symmetry": "Au", "allowed_in": "infrared", "gruneisen_parameter": 0.45, "slope_cm-1_per_GPa": 7.9, "kinetic_energy_and_motion": "B 74%, O 26%; stretches B–O antisymmetrically"}, {"frequency_cm-1": 1217, "symmetry": "Eu", "allowed_in": "infrared", "gruneisen_parameter": 0.48, "slope_cm-1_per_GPa": 8.8, "kinetic_energy_and_motion": "B 71%, O 29%; stretches B–O antisymmetrically"}, {"frequency_cm-1": 1270, "symmetry": "Ag", "allowed_in": "Raman", "gruneisen_parameter": 0.4, "slope_cm-1_per_GPa": 7.6, "kinetic_energy_and_motion": "B 68%, O 31%; stretches B–O antisymmetrically"}, {"frequency_cm-1": 1320, "symmetry": "Eu", "allowed_in": "infrared", "gruneisen_parameter": 0.14, "slope_cm-1_per_GPa": 2.8, "kinetic_energy_and_motion": "B 74%, O 26%; stretches B–O antisymmetrically"}, {"frequency_cm-1": 1330, "symmetry": "Ag", "allowed_in": "Raman", "gruneisen_parameter": 0.1, "slope_cm-1_per_GPa": 1.9, "kinetic_energy_and_motion": "B 74%, O 26%; stretches B–O antisymmetrically"}, {"frequency_cm-1": 1335, "symmetry": "Eg", "allowed_in": "Raman", "gruneisen_parameter": 0.14, "slope_cm-1_per_GPa": 2.7, "kinetic_energy_and_motion": "B 73%, O 27%; stretches B–O antisymmetrically"}, {"frequency_cm-1": 1350, "symmetry": "Au", "allowed_in": "infrared", "gruneisen_parameter": 0.13, "slope_cm-1_per_GPa": 2.6, "kinetic_energy_and_motion": "B 73%, O 27%; stretches B–O antisymmetrically"}], "bulk_modulus_GPa": 67, "percent_change_of_axes_for_1_percent_of_volume": {"a": 0.42, "c": 0.16}}, "ground_state": {"method": "r²SCAN", "program": "dft", "energy_above_hull_meV_per_atom": 0, "magnetic_order": "none"}, "notes_on_the_results": {"notes": ["The line at 99 cm⁻¹ moves too unevenly on the two sides to have a single slope. Squeezing and stretching give Grüneisen parameters of 2.19 and 0.50. Any other figure for such a line is the mean of the two sides', and counts as no value.", "A separate calculation of its harmonic spectrum, by frozen waves, found no imaginary mode at its own wavevectors."]}, "run_times": {"this_property": ["r²SCAN relaxation in a fixed cell, 5 runs (32 atoms, 100 k-points): from 11 s (1 step) to 35 s (6 steps) on 16 vCPUs (AMD EPYC), summing to 2.0 min.", "r²SCAN DFPT Γ-point phonons with their ground state, 3 runs (32 atoms, 3×3×3 k-mesh): 48 to 54 s each on 16 vCPUs (AMD EPYC), summing to 2.5 min.", "Together these used 72 vCPU-minutes."]}}